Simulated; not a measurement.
{"formula": "Ba3ZnSb2O9", "space_group": "P6_3/mmc", "property": "vacancy", "of": {"defect": "Sb vacancy", "charge": 0}, "method": {"name": "r²SCAN supercell, relaxed in a fixed cell", "program": "dft", "known_error": "In 25 pure metals the vacancy's energy was 0.3 eV from the measured one on average and up to 1.1 eV off, and five vacancies other than O's in compounds with a gap were 0.2 to 1.1 eV too low; no alloy or metallic compound was checked, and of magnetic compounds only two oxides, whose O vacancies were 0.3 and 0.9 eV too high."}, "notes": ["It is in a supercell of 90 atoms that repeats every 10.2 Å.", "In the compound the chemical potential of Sb is at most its element's, and wherever it is lower, the vacancy costs less by as much.", "Only the neutral defect was calculated, though in a crystal with a gap a charged one may cost less.", "The values leave out spin–orbit coupling.", "The remaining notes are on the crystal's structure and ground state.", "The gap in r²SCAN is typically 20 to 30% too narrow, by our tests."], "caution": "Some of these results are doubtful; see the notes after them.", "values": {"formation_energy_with_its_atom_put_in_its_element_eV": 8.29, "the_same_with_no_atom_moved_eV": 12.18, "element_as": "rhombohedral Sb (space group R-3m)", "change_of_net_moment_muB": 1.0}, "structure": {"cell": {"a": 5.865, "c": 14.493}, "sites": [["Ba", "2b", 0, 0, 0.25], ["Ba", "4f", "1/3", "2/3", 0.088], ["Zn", "2a", 0, 0, 0], ["Sb", "4f", "1/3", "2/3", 0.6516], ["O", "6h", 0.5185, 0.037, 0.25], ["O", "12k", 0.1693, 0.3386, 0.5841]], "relaxed_in": "r²SCAN", "starting_structure": "a measured one from the Crystallography Open Database"}, "ground_state": {"method": "r²SCAN", "program": "dft", "energy_above_hull_meV_per_atom": 0, "magnetic_order": "none"}, "notes_on_the_results": {"notes": ["Those differ slightly, which adds to the error of any difference between the runs, and can by itself fail a check.", "Relaxing moves the nearest atoms: 6 O by between 1.18 Å inwards and 0.26 Å outwards. The distances that shorten by 0.4 Å or more, to under 3.6 Å, are 2 O–O from 2.89 to 1.35 Å, 1 Ba–O from 5.05 to 3.37 Å, 1 O–Sb from 4.18 to 3.34 Å, 1 O–O from 2.89 to 2.24 Å, 1 O–O from 3.98 to 2.91 Å and 2 O–O from 4.15 to 3.59 Å.", "The crystal's gap in r²SCAN is 3.08 eV, and the vacancy leaves 6.0 electrons in it, about 0.5 eV above the valence band, and 1.0 empty states in it, about 1.2 eV above the valence band. Further filled levels lie up to about 0.2 eV above the valence band.", "Many real oxides, nitrides and halides trap a hole on one or two anions beside a cation's vacancy, and a functional without exact exchange tends to spread it. So such a vacancy's empty levels may lie much deeper in the gap, and nothing here shows that it is a shallow acceptor.", "One Ba lies 8.6 Å away, about as far as the supercell reaches, yet its bond to one O, which is 7.3 Å from the defect, goes from 3.01 to 3.21 Å. So the distortion may be that of the defect and its copies together, and a lone one's may differ. A learned potential (PET-OMat) gave DFT its first guess. It also pushed the atoms around this vacancy to look for other minima, and the lowest that it reached in that way led DFT to a higher form. Seven further starting structures for DFT had a new bond or two between the vacancy's anions, or one anion moved into the empty site. One of the second kind gave the lowest form. Also relaxed: the same site from a pushed guess, 0.55 eV higher (its largest move is O's 1.59 Å, its shortest new contact is O–O at 1.43 Å and its highest filled level lies about 0.7 eV above the valence band); the same site from a starting structure with bonded anions, 0.72 eV higher (its largest move is O's 0.86 Å, its shortest new contact is O–O at 1.24 Å and its highest filled level lies about 0.4 eV above the valence band); the same site from a starting structure with bonded anions, 0.88 eV higher (its largest move is O's 1.56 Å, its shortest new contact is O–O at 1.36 Å and its highest filled level lies about 0.7 eV above the valence band); the same site from a starting structure with an anion in the empty site, 0.91 eV higher; the same site from a starting structure with bonded anions, 1.57 eV higher; the same site from the undistorted crystal, 2.84 eV higher; the same site from a starting structure with bonded anions, 2.89 eV higher; the same site from a starting structure with bonded anions, 2.96 eV higher."]}, "run_times": {"this_property": ["The learned potential PET-OMat, relaxations of a supercell with a vacancy (89 atoms, 1 defect position): 74 s on 16 vCPUs (AMD EPYC).", "r²SCAN relaxation in a fixed cell, 19 runs (2×2×2 k-mesh): from 29 s (89 atoms, 7 steps) to 5.2 min (89 atoms, 18 steps) on 16 vCPUs, summing to 42 min.", "r²SCAN single point, 21 runs (89 atoms, spin-polarised): from 35 s to 3.2 min (both of those: 2×2×2 k-mesh) on 16 vCPUs (AMD EPYC), summing to 26 min.", "r²SCAN single point, 2 runs (30 atoms): 16 s (24 k-points) and 21 s (54 k-points) on 4 vCPUs (AMD EPYC).", "r²SCAN single point, with its SCF unconverged (89 atoms, 2×2×2 k-mesh, spin-polarised): 12 min on 16 vCPUs (AMD EPYC).", "r²SCAN single point (89 atoms, 2×2×2 k-mesh, spin-polarised): 33 min on 32 vCPUs (AMD EPYC).", "r²SCAN single point (89 atoms, 2×2×2 k-mesh, spin-polarised): 3.4 min on 16 vCPUs (AMD EPYC).", "Together these used 40 vCPU-hours.", "Its runs, timed or not, include those on the perfect crystal, but not any shared ones behind its element's energy."]}}